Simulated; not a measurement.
{"material": "amorphous Ga₀.₈Ti₀.₂O₁.₆ on 4H-SiC", "family": "amorphous insulators on GaN and silicon carbide", "design": {"channel": "4H-SiC", "host": "Ga", "guest": "Ti", "share": 0.2, "nitrogen": 0}, "what": "one periodic stack of amorphous Ga₀.₈Ti₀.₂O₁.₆ and 4H-SiC(0001), with two interfaces", "formula": "Ga32Ti8C120H24O76Si120", "method": "Quenched from the melt with the learned potential PET-MAD, and partly relaxed in r²SCAN with the channel's inner planes held. The barriers use this stack's line-up, HSE06 edges for the channel, and dielectric-dependent PBE0 edges for the vibrating glass. The channel is two mirrored halves, whose backs are capped with hydrogen and face each other across a gap.", "check_against_measurements": {"summary": "Barriers for holes were compared with 18 photoemission values from three groups, mostly of simple oxides on GaN. A change of insulator within one group's values was 0.63 eV off, against 1.03 eV for predicting no change, but among the metal oxides alone it was hardly better than predicting no change. Barriers for electrons failed the same check (1.6 eV off, no better than no change), and oxynitrides, the interface's own dipole and the other properties are unchecked.", "properties": {"barrier for holes": {"bar": "missed, with an error in a change of 0.63 eV, where 0.5 was allowed and predicting no change gives 1.03", "least_change_taken_as_resolved": "0.65 eV"}}, "failed": {"barrier for electrons": "an error in a change of 1.63 eV, against a bar of 0.50 and 1.60 for predicting no change"}}, "known_limit": "Against 12 measured cases on GaN and SiC, ten of this method's conduction edges were within about 0.8 eV, as often high as low. MgO's was about 3 eV too low, and that of an oxide of Al and Ti 1.5 eV too high. So a change in the barrier for electrons between insulators was no better than predicting none.", "caveats": ["By our own rule, a cell is partly crystallised if its cations' strongest Bragg peak is over half a perfect crystal's. Glassy ones have 0.15 to 0.4 of it, and some lie between.", "The hybrid's gaps of these glasses can miss those of real films by about 2 eV either way. Silica's is 9.9 eV against a measured 8.9 (Afanas'ev and Stesmans, 2000), and MgO's barriers on GaN are 2.3 eV for holes and 0.1 for electrons, against a measured 1.2 and 2.8 (Supardan and colleagues, 2019)."], "quench_ps": 13.8, "partly_crystallised": false, "strongest_bragg_peak_of_the_cations": 0.211, "barriers_ev": {"electrons": -0.571, "holes": 2.447}, "r2scan_gap_at_one_k_point_ev": 1.697, "largest_force_left_ev_angstrom": 0.187, "structure_from_learned_potential": {"lattice_angstrom": [[9.228, 5.328, 0.0], [-9.228, 5.328, 0.0], [0.0, 0.0, 44.856]], "sites_fractional": [["Si", 0.9996, 0.4997, 0.6099], ["Si", 0.1627, 0.8339, 0.6129], ["Si", 0.0001, 0.0021, 0.612], ["Si", 0.1638, 0.3328, 0.6107], ["Si", 0.3317, 0.6652, 0.6114], ["Si", 0.3313, 0.1657, 0.6105], ["Si", 0.5003, 0.5014, 0.6119], ["Si", 0.6625, 0.8343, 0.6124], ["Si", 0.4992, 0.0015, 0.6115], ["Si", 0.6643, 0.3347, 0.6107], ["Si", 0.8335, 0.667, 0.6117], ["Si", 0.8301, 0.1653, 0.6113], ["C", 0.1665, 0.6693, 0.5974], ["C", 0.3308, 0.9981, 0.5976], ["C", 0.1655, 0.1668, 0.597], ["C", 0.3326, 0.4991, 0.5971], ["C", 0.4977, 0.8341, 0.5974], ["C", 0.4974, 0.3337, 0.597], ["C", 0.667, 0.6689, 0.5979], ["C", 0.8318, 0.9987, 0.5978], ["C", 0.6652, 0.1677, 0.5971], ["C", 0.832, 0.5003, 0.5969], ["C", 0.9986, 0.8347, 0.5977], ["C", 0.9971, 0.3318, 0.5966], ["Si", 0.167, 0.6678, 0.5552], ["Si", 0.3326, 0.999, 0.5552], ["Si", 0.1664, 0.1667, 0.5549], ["Si", 0.3333, 0.4997, 0.5551], ["Si", 0.4995, 0.8335, 0.5552], ["Si", 0.4993, 0.3335, 0.555], ["Si", 0.6669, 0.6674, 0.5555], ["Si", 0.833, 0.9993, 0.5554], ["Si", 0.6666, 0.1669, 0.555], ["Si", 0.8329, 0.4999, 0.5549], ["Si", 0.9997, 0.8336, 0.5553], ["Si", 0.9992, 0.3329, 0.5548], ["C", 0.1667, 0.5, 0.5409], ["C", 0.3333, 0.8333, 0.5409], ["C", 0.1667, 1.0, 0.5409], ["C", 0.3333, 0.3333, 0.5409], ["C", 0.5, 0.6667, 0.5409], ["C", 0.5, 0.1667, 0.5409], ["C", 0.6667, 0.5, 0.5409], ["C", 0.8333, 0.8333, 0.5409], ["C", 0.6667, 1.0, 0.5409], ["C", 0.8333, 0.3333, 0.5409], ["C", 0.0, 0.6667, 0.5409], ["C", 0.0, 0.1667, 0.5409], ["Si", 0.1667, 0.5, 0.4987], ["Si", 0.3333, 0.8333, 0.4987], ["Si", 0.1667, 1.0, 0.4987], ["Si", 0.3333, 0.3333, 0.4987], ["Si", 0.5, 0.6667, 0.4987], ["Si", 0.5, 0.1667, 0.4987], ["Si", 0.6667, 0.5, 0.4987], ["Si", 0.8333, 0.8333, 0.4987], ["Si", 0.6667, 1.0, 0.4987], ["Si", 0.8333, 0.3333, 0.4987], ["Si", 0.0, 0.6667, 0.4987], ["Si", 0.0, 0.1667, 0.4987], ["C", 0.1667, 0.6667, 0.4846], ["C", 0.3333, 0.0, 0.4846], ["C", 0.1667, 0.1667, 0.4846], ["C", 0.3333, 0.5, 0.4846], ["C", 0.5, 0.8333, 0.4846], ["C", 0.5, 0.3333, 0.4846], ["C", 0.6667, 0.6667, 0.4846], ["C", 0.8333, 0.0, 0.4846], ["C", 0.6667, 0.1667, 0.4846], ["C", 0.8333, 0.5, 0.4846], ["C", 0.0, 0.8333, 0.4846], ["C", 0.0, 0.3333, 0.4846], ["Si", 0.1667, 0.6667, 0.4425], ["Si", 0.3333, 0.0, 0.4425], ["Si", 0.1667, 0.1667, 0.4425], ["Si", 0.3333, 0.5, 0.4425], ["Si", 0.5, 0.8333, 0.4425], ["Si", 0.5, 0.3333, 0.4425], ["Si", 0.6667, 0.6667, 0.4425], ["Si", 0.8333, 0.0, 0.4425], ["Si", 0.6667, 0.1667, 0.4425], ["Si", 0.8333, 0.5, 0.4425], ["Si", 0.0, 0.8333, 0.4425], ["Si", 0.0, 0.3333, 0.4425], ["C", 1.0, 0.5, 0.4286], ["C", 0.1667, 0.8333, 0.4286], ["C", 0.0, 0.0, 0.4286], ["C", 0.1667, 0.3333, 0.4286], ["C", 0.3333, 0.6667, 0.4286], ["C", 0.3333, 0.1667, 0.4286], ["C", 0.5, 0.5, 0.4286], ["C", 0.6667, 0.8333, 0.4286], ["C", 0.5, 1.0, 0.4286], ["C", 0.6667, 0.3333, 0.4286], ["C", 0.8333, 0.6667, 0.4286], ["C", 0.8333, 0.1667, 0.4286], ["Si", 1.0, 0.5, 0.3864], ["Si", 0.1667, 0.8333, 0.3864], ["Si", 0.0, 0.0, 0.3864], ["Si", 0.1667, 0.3333, 0.3864], ["Si", 0.3333, 0.6667, 0.3864], ["Si", 0.3333, 0.1667, 0.3864], ["Si", 0.5, 0.5, 0.3864], ["Si", 0.6667, 0.8333, 0.3864], ["Si", 0.5, 1.0, 0.3864], ["Si", 0.6667, 0.3333, 0.3864], ["Si", 0.8333, 0.6667, 0.3864], ["Si", 0.8333, 0.1667, 0.3864], ["C", 0.1667, 0.6667, 0.3724], ["C", 0.3333, 0.0, 0.3724], ["C", 0.1667, 0.1667, 0.3724], ["C", 0.3333, 0.5, 0.3724], ["C", 0.5, 0.8333, 0.3724], ["C", 0.5, 0.3333, 0.3724], ["C", 0.6667, 0.6667, 0.3724], ["C", 0.8333, 0.0, 0.3724], ["C", 0.6667, 0.1667, 0.3724], ["C", 0.8333, 0.5, 0.3724], ["C", 0.0, 0.8333, 0.3724], ["C", 0.0, 0.3333, 0.3724], ["H", 0.1667, 0.6667, 0.3485], ["H", 0.3333, 0.0, 0.3485], ["H", 0.1667, 0.1667, 0.3485], ["H", 0.3333, 0.5, 0.3485], ["H", 0.5, 0.8333, 0.3485], ["H", 0.5, 0.3333, 0.3485], ["H", 0.6667, 0.6667, 0.3485], ["H", 0.8333, 0.0, 0.3485], ["H", 0.6667, 0.1667, 0.3485], ["H", 0.8333, 0.5, 0.3485], ["H", 0.0, 0.8333, 0.3485], ["H", 0.0, 0.3333, 0.3485], ["Si", 0.0002, 0.5067, 0.0002], ["Si", 0.169, 0.8385, 0.9999], ["Si", 0.9971, 0.0005, 0.0012], ["Si", 0.1656, 0.3326, 0.9979], ["Si", 0.3332, 0.6659, 0.9977], ["Si", 0.3396, 0.1709, 0.0002], ["Si", 0.5009, 0.4998, 0.0008], ["Si", 0.6644, 0.832, 0.9993], ["Si", 0.5013, 0.0008, 0.9993], ["Si", 0.6723, 0.3417, 0.0012], ["Si", 0.8316, 0.6702, 0.0013], ["Si", 0.8309, 0.1672, 0.9984], ["C", 0.1694, 0.6703, 0.0132], ["C", 0.3361, 0.0031, 0.0138], ["C", 0.168, 0.1677, 0.0131], ["C", 0.3318, 0.4988, 0.0128], ["C", 0.4984, 0.8326, 0.0133], ["C", 0.5029, 0.3359, 0.015], ["C", 0.6649, 0.6676, 0.0148], ["C", 0.8312, 0.0018, 0.0137], ["C", 0.6682, 0.1703, 0.0133], ["C", 0.8356, 0.5056, 0.0153], ["C", 0.0003, 0.8357, 0.0143], ["C", 0.9992, 0.335, 0.0122], ["Si", 0.1676, 0.6675, 0.0556], ["Si", 0.3339, 0.0005, 0.0559], ["Si", 0.1672, 0.1671, 0.0557], ["Si", 0.3328, 0.4998, 0.0554], ["Si", 0.4993, 0.8327, 0.0555], ["Si", 0.5005, 0.3337, 0.0565], ["Si", 0.6661, 0.6669, 0.0564], ["Si", 0.8325, 0.0004, 0.0559], ["Si", 0.6671, 0.1671, 0.0557], ["Si", 0.8337, 0.5009, 0.0567], ["Si", 0.0001, 0.8337, 0.0563], ["Si", 0.9998, 0.3334, 0.0553], ["C", 0.1667, 0.5, 0.07], ["C", 0.3333, 0.8333, 0.07], ["C", 0.1667, 1.0, 0.07], ["C", 0.3333, 0.3333, 0.07], ["C", 0.5, 0.6667, 0.07], ["C", 0.5, 0.1667, 0.07], ["C", 0.6667, 0.5, 0.07], ["C", 0.8333, 0.8333, 0.07], ["C", 0.6667, 1.0, 0.07], ["C", 0.8333, 0.3333, 0.07], ["C", 0.0, 0.6667, 0.07], ["C", 0.0, 0.1667, 0.07], ["Si", 0.1667, 0.5, 0.1123], ["Si", 0.3333, 0.8333, 0.1123], ["Si", 0.1667, 1.0, 0.1123], ["Si", 0.3333, 0.3333, 0.1123], ["Si", 0.5, 0.6667, 0.1123], ["Si", 0.5, 0.1667, 0.1123], ["Si", 0.6667, 0.5, 0.1123], ["Si", 0.8333, 0.8333, 0.1123], ["Si", 0.6667, 1.0, 0.1123], ["Si", 0.8333, 0.3333, 0.1123], ["Si", 0.0, 0.6667, 0.1123], ["Si", 0.0, 0.1667, 0.1123], ["C", 0.1667, 0.6667, 0.1263], ["C", 0.3333, 0.0, 0.1263], ["C", 0.1667, 0.1667, 0.1263], ["C", 0.3333, 0.5, 0.1263], ["C", 0.5, 0.8333, 0.1263], ["C", 0.5, 0.3333, 0.1263], ["C", 0.6667, 0.6667, 0.1263], ["C", 0.8333, 0.0, 0.1263], ["C", 0.6667, 0.1667, 0.1263], ["C", 0.8333, 0.5, 0.1263], ["C", 0.0, 0.8333, 0.1263], ["C", 0.0, 0.3333, 0.1263], ["Si", 0.1667, 0.6667, 0.1684], ["Si", 0.3333, 0.0, 0.1684], ["Si", 0.1667, 0.1667, 0.1684], ["Si", 0.3333, 0.5, 0.1684], ["Si", 0.5, 0.8333, 0.1684], ["Si", 0.5, 0.3333, 0.1684], ["Si", 0.6667, 0.6667, 0.1684], ["Si", 0.8333, 0.0, 0.1684], ["Si", 0.6667, 0.1667, 0.1684], ["Si", 0.8333, 0.5, 0.1684], ["Si", 0.0, 0.8333, 0.1684], ["Si", 0.0, 0.3333, 0.1684], ["C", 1.0, 0.5, 0.1823], ["C", 0.1667, 0.8333, 0.1823], ["C", 0.0, 0.0, 0.1823], ["C", 0.1667, 0.3333, 0.1823], ["C", 0.3333, 0.6667, 0.1823], ["C", 0.3333, 0.1667, 0.1823], ["C", 0.5, 0.5, 0.1823], ["C", 0.6667, 0.8333, 0.1823], ["C", 0.5, 1.0, 0.1823], ["C", 0.6667, 0.3333, 0.1823], ["C", 0.8333, 0.6667, 0.1823], ["C", 0.8333, 0.1667, 0.1823], ["Si", 1.0, 0.5, 0.2245], ["Si", 0.1667, 0.8333, 0.2245], ["Si", 0.0, 0.0, 0.2245], ["Si", 0.1667, 0.3333, 0.2245], ["Si", 0.3333, 0.6667, 0.2245], ["Si", 0.3333, 0.1667, 0.2245], ["Si", 0.5, 0.5, 0.2245], ["Si", 0.6667, 0.8333, 0.2245], ["Si", 0.5, 1.0, 0.2245], ["Si", 0.6667, 0.3333, 0.2245], ["Si", 0.8333, 0.6667, 0.2245], ["Si", 0.8333, 0.1667, 0.2245], ["C", 0.1667, 0.6667, 0.2386], ["C", 0.3333, 0.0, 0.2386], ["C", 0.1667, 0.1667, 0.2386], ["C", 0.3333, 0.5, 0.2386], ["C", 0.5, 0.8333, 0.2386], ["C", 0.5, 0.3333, 0.2386], ["C", 0.6667, 0.6667, 0.2386], ["C", 0.8333, 0.0, 0.2386], ["C", 0.6667, 0.1667, 0.2386], ["C", 0.8333, 0.5, 0.2386], ["C", 0.0, 0.8333, 0.2386], ["C", 0.0, 0.3333, 0.2386], ["H", 0.1667, 0.6667, 0.2624], ["H", 0.3333, 0.0, 0.2624], ["H", 0.1667, 0.1667, 0.2624], ["H", 0.3333, 0.5, 0.2624], ["H", 0.5, 0.8333, 0.2624], ["H", 0.5, 0.3333, 0.2624], ["H", 0.6667, 0.6667, 0.2624], ["H", 0.8333, 0.0, 0.2624], ["H", 0.6667, 0.1667, 0.2624], ["H", 0.8333, 0.5, 0.2624], ["H", 0.0, 0.8333, 0.2624], ["H", 0.0, 0.3333, 0.2624], ["O", 0.3591, 0.0716, 0.8761], ["O", 0.3299, 0.5079, 0.6932], ["O", 0.2195, 0.8189, 0.7457], ["Ga", 0.7884, 0.4415, 0.761], ["Ga", 0.7558, 0.3474, 0.8363], ["Ga", 0.3546, 0.8844, 0.7776], ["O", 0.6174, 0.3438, 0.8652], ["O", 0.0804, 0.2879, 0.7632], ["Ga", 0.6466, 0.9976, 0.6755], ["O", 0.0118, 0.5073, 0.6461], ["O", 0.9789, 0.7394, 0.9162], ["O", 0.3739, 0.4041, 0.748], ["Ga", 0.506, 0.1789, 0.6706], ["Ga", 0.4615, 0.1523, 0.7338], ["O", 0.028, 0.9234, 0.8607], ["O", 0.3273, 0.6555, 0.9616], ["O", 0.5091, 0.0179, 0.6483], ["Ga", 0.7027, 0.9216, 0.8796], ["O", 0.2955, 0.6262, 0.7492], ["O", 0.3701, 0.1953, 0.9637], ["O", 0.7303, 0.4277, 0.8029], ["O", 0.1883, 0.2397, 0.8612], ["O", 0.5159, 0.5144, 0.6482], ["O", 0.624, 0.0196, 0.8984], ["Ga", 0.6699, 0.5051, 0.6745], ["O", 0.8328, 0.5037, 0.6931], ["O", 0.9558, 0.2097, 0.9059], ["Ga", 0.3464, 0.3543, 0.7068], ["Ga", 0.7778, 0.7412, 0.7679], ["Ga", 0.1095, 0.9093, 0.7415], ["O", 0.6502, 0.3379, 0.6471], ["O", 0.0181, 0.0211, 0.649], ["O", 0.1459, 0.6401, 0.6931], ["Ti", 0.5835, 0.4962, 0.8796], ["O", 0.1566, 0.32, 0.9613], ["O", 0.8256, 0.1565, 0.9608], ["Ga", 0.1623, 0.4895, 0.6721], ["Ga", 0.0207, 0.0768, 0.8452], ["Ga", 0.0704, 0.9064, 0.9406], ["O", 0.1015, 0.1189, 0.8077], ["O", 0.6869, 0.3676, 0.9644], ["O", 0.8402, 0.6571, 0.6483], ["Ga", 0.31, 0.3709, 0.8329], ["Ti", 0.5467, 0.1444, 0.8783], ["Ga", 0.2637, 0.1641, 0.8897], ["O", 0.7047, 0.8274, 0.7425], ["O", 0.6791, 0.5246, 0.9196], ["O", 0.6615, 0.6633, 0.6933], ["O", 0.9273, 0.382, 0.8521], ["O", 0.8484, 0.6319, 0.7549], ["O", 0.7839, 0.0416, 0.7863], ["O", 0.3415, 0.0477, 0.6988], ["O", 0.662, 0.8207, 0.9632], ["Ti", 0.1775, 0.0246, 0.6771], ["Ti", 0.515, 0.3285, 0.9398], ["O", 0.6151, 0.6219, 0.7932], ["O", 0.8398, 0.0487, 0.8501], ["Ga", 0.9791, 0.1033, 0.7753], ["O", 0.6352, 0.137, 0.8393], ["O", 0.8805, 0.4356, 0.9095], ["O", 0.6424, 0.8362, 0.649], ["O", 0.33, 0.1505, 0.6473], ["Ti", 0.8979, 0.7837, 0.8838], ["Ti", 0.2529, 0.4553, 0.7644], ["O", 0.823, 0.1503, 0.6475], ["Ga", 0.8086, 0.8417, 0.7046], ["Ti", 0.9975, 0.3832, 0.8898], ["Ga", 0.3319, 0.5827, 0.926], ["Ga", 0.6824, 0.0056, 0.8224], ["O", 0.1721, 0.8545, 0.9639], ["O", 0.5878, 0.829, 0.845], ["O", 0.8548, 0.3376, 0.7448], ["O", 0.0022, 0.3292, 0.6925], ["Ga", 0.6552, 0.0976, 0.9375], ["Ti", 0.8637, 0.5406, 0.9381], ["O", 0.5108, 0.0152, 0.7519], ["O", 0.7564, 0.6339, 0.8635], ["O", 0.5014, 0.8367, 0.7922], ["O", 0.7923, 0.8509, 0.9034], ["Ga", 0.2652, 0.1013, 0.7952], ["O", 0.5794, 0.2096, 0.9188], ["O", 0.0127, 0.8762, 0.7041], ["O", 0.4177, 0.334, 0.905], ["O", 0.1476, 0.3279, 0.6469], ["O", 0.5051, 0.3329, 0.6959], ["O", 0.331, 0.6499, 0.6475], ["O", 0.9853, 0.5237, 0.9643], ["O", 0.5089, 0.0019, 0.9635], ["Ga", 0.5523, 0.4192, 0.7873], ["O", 0.5085, 0.6321, 0.9107], ["O", 0.4892, 0.8228, 0.6984], ["O", 0.4712, 0.5217, 0.8511], ["O", 0.9877, 0.9976, 0.964], ["O", 0.8225, 0.0149, 0.6947], ["Ga", 0.8377, 0.3337, 0.7045], ["O", 0.511, 0.4942, 0.9639], ["Ga", 0.9972, 0.6467, 0.6709], ["Ga", 0.6299, 0.9358, 0.7578], ["Ga", 0.4992, 0.6748, 0.8171], ["O", 0.2946, 0.9567, 0.8069], ["O", 0.3122, 0.5084, 0.8065], ["Ga", 0.986, 0.1681, 0.6722], ["O", 0.1842, 0.5105, 0.9002], ["O", 0.6485, 0.1652, 0.696], ["O", 0.8247, 0.675, 0.9646], ["O", 0.5784, 0.3225, 0.7557], ["O", 0.1428, 0.8362, 0.65], ["O", 0.1733, 0.1777, 0.695], ["O", 0.1243, 0.072, 0.9176], ["Ga", 0.3026, 0.7408, 0.7172], ["Ga", 0.495, 0.6672, 0.6738], ["O", 0.2726, 0.0941, 0.7536], ["Ga", 0.6473, 0.6703, 0.9409], ["Ga", 0.0223, 0.1637, 0.9392], ["O", 0.3955, 0.2882, 0.8098], ["O", 0.9666, 0.9239, 0.7647]]}, "structure_after_r2scan": {"lattice_angstrom": [[9.228, 5.328, 0.0], [-9.228, 5.328, 0.0], [0.0, 0.0, 44.856]], "sites_fractional": [["Si", 0.9997, 0.4979, 0.6095], ["Si", 0.163, 0.8321, 0.6124], ["Si", 0.0004, 0.0003, 0.6118], ["Si", 0.1639, 0.3309, 0.6102], ["Si", 0.3315, 0.6628, 0.6111], ["Si", 0.3314, 0.1642, 0.6101], ["Si", 0.5005, 0.5003, 0.6113], ["Si", 0.6625, 0.8323, 0.612], ["Si", 0.4998, 0.9999, 0.6114], ["Si", 0.6646, 0.3328, 0.6103], ["Si", 0.8337, 0.6649, 0.6115], ["Si", 0.8297, 0.1635, 0.6113], ["C", 0.1667, 0.6677, 0.5973], ["C", 0.3315, 0.9969, 0.5976], ["C", 0.1657, 0.1651, 0.5969], ["C", 0.3325, 0.4974, 0.5969], ["C", 0.4975, 0.8324, 0.5974], ["C", 0.4977, 0.3324, 0.5969], ["C", 0.6674, 0.6677, 0.5978], ["C", 0.832, 0.9975, 0.5979], ["C", 0.6653, 0.1661, 0.597], ["C", 0.8322, 0.4986, 0.5968], ["C", 0.9986, 0.8331, 0.5977], ["C", 0.9968, 0.33, 0.5965], ["Si", 0.1672, 0.6677, 0.5551], ["Si", 0.3328, 0.9987, 0.5551], ["Si", 0.1665, 0.1664, 0.5548], ["Si", 0.3333, 0.4993, 0.5549], ["Si", 0.4994, 0.8332, 0.5552], ["Si", 0.4992, 0.3332, 0.5548], ["Si", 0.6672, 0.6673, 0.5553], ["Si", 0.8331, 0.9991, 0.5553], ["Si", 0.6667, 0.1666, 0.5549], ["Si", 0.8329, 0.4996, 0.5548], ["Si", 0.9996, 0.8333, 0.5552], ["Si", 0.999, 0.3324, 0.5547], ["C", 0.1667, 0.5, 0.5409], ["C", 0.3333, 0.8333, 0.5409], ["C", 0.1667, 1.0, 0.5409], ["C", 0.3333, 0.3333, 0.5409], ["C", 0.5, 0.6667, 0.5409], ["C", 0.5, 0.1667, 0.5409], ["C", 0.6667, 0.5, 0.5409], ["C", 0.8333, 0.8333, 0.5409], ["C", 0.6667, 1.0, 0.5409], ["C", 0.8333, 0.3333, 0.5409], ["C", 0.0, 0.6667, 0.5409], ["C", 0.0, 0.1667, 0.5409], ["Si", 0.1667, 0.5, 0.4987], ["Si", 0.3333, 0.8333, 0.4987], ["Si", 0.1667, 1.0, 0.4987], ["Si", 0.3333, 0.3333, 0.4987], ["Si", 0.5, 0.6667, 0.4987], ["Si", 0.5, 0.1667, 0.4987], ["Si", 0.6667, 0.5, 0.4987], ["Si", 0.8333, 0.8333, 0.4987], ["Si", 0.6667, 1.0, 0.4987], ["Si", 0.8333, 0.3333, 0.4987], ["Si", 0.0, 0.6667, 0.4987], ["Si", 0.0, 0.1667, 0.4987], ["C", 0.1667, 0.6667, 0.4846], ["C", 0.3333, 0.0, 0.4846], ["C", 0.1667, 0.1667, 0.4846], ["C", 0.3333, 0.5, 0.4846], ["C", 0.5, 0.8333, 0.4846], ["C", 0.5, 0.3333, 0.4846], ["C", 0.6667, 0.6667, 0.4846], ["C", 0.8333, 0.0, 0.4846], ["C", 0.6667, 0.1667, 0.4846], ["C", 0.8333, 0.5, 0.4846], ["C", 0.0, 0.8333, 0.4846], ["C", 0.0, 0.3333, 0.4846], ["Si", 0.1667, 0.6667, 0.4425], ["Si", 0.3333, 0.0, 0.4425], ["Si", 0.1667, 0.1667, 0.4425], ["Si", 0.3333, 0.5, 0.4425], ["Si", 0.5, 0.8333, 0.4425], ["Si", 0.5, 0.3333, 0.4425], ["Si", 0.6667, 0.6667, 0.4425], ["Si", 0.8333, 0.0, 0.4425], ["Si", 0.6667, 0.1667, 0.4425], ["Si", 0.8333, 0.5, 0.4425], ["Si", 0.0, 0.8333, 0.4425], ["Si", 0.0, 0.3333, 0.4425], ["C", 1.0, 0.5, 0.4286], ["C", 0.1667, 0.8333, 0.4286], ["C", 0.0, 0.0, 0.4286], ["C", 0.1667, 0.3333, 0.4286], ["C", 0.3333, 0.6667, 0.4286], ["C", 0.3333, 0.1667, 0.4286], ["C", 0.5, 0.5, 0.4286], ["C", 0.6667, 0.8333, 0.4286], ["C", 0.5, 1.0, 0.4286], ["C", 0.6667, 0.3333, 0.4286], ["C", 0.8333, 0.6667, 0.4286], ["C", 0.8333, 0.1667, 0.4286], ["Si", 1.0, 0.5, 0.3864], ["Si", 0.1667, 0.8333, 0.3864], ["Si", 0.0, 0.0, 0.3864], ["Si", 0.1667, 0.3333, 0.3864], ["Si", 0.3333, 0.6667, 0.3864], ["Si", 0.3333, 0.1667, 0.3864], ["Si", 0.5, 0.5, 0.3864], ["Si", 0.6667, 0.8333, 0.3864], ["Si", 0.5, 1.0, 0.3864], ["Si", 0.6667, 0.3333, 0.3864], ["Si", 0.8333, 0.6667, 0.3864], ["Si", 0.8333, 0.1667, 0.3864], ["C", 0.1667, 0.6667, 0.3724], ["C", 0.3333, 0.0, 0.3724], ["C", 0.1667, 0.1667, 0.3724], ["C", 0.3333, 0.5, 0.3724], ["C", 0.5, 0.8333, 0.3724], ["C", 0.5, 0.3333, 0.3724], ["C", 0.6667, 0.6667, 0.3724], ["C", 0.8333, 0.0, 0.3724], ["C", 0.6667, 0.1667, 0.3724], ["C", 0.8333, 0.5, 0.3724], ["C", 0.0, 0.8333, 0.3724], ["C", 0.0, 0.3333, 0.3724], ["H", 0.1667, 0.6667, 0.3485], ["H", 0.3333, 0.0, 0.3485], ["H", 0.1667, 0.1667, 0.3485], ["H", 0.3333, 0.5, 0.3485], ["H", 0.5, 0.8333, 0.3485], ["H", 0.5, 0.3333, 0.3485], ["H", 0.6667, 0.6667, 0.3485], ["H", 0.8333, 0.0, 0.3485], ["H", 0.6667, 0.1667, 0.3485], ["H", 0.8333, 0.5, 0.3485], ["H", 0.0, 0.8333, 0.3485], ["H", 0.0, 0.3333, 0.3485], ["Si", 0.0007, 0.5055, 0.0003], ["Si", 0.169, 0.8369, 0.0001], ["Si", 0.9977, 0.9992, 0.0011], ["Si", 0.1682, 0.3336, 0.9981], ["Si", 0.3327, 0.6654, 0.9993], ["Si", 0.3412, 0.1699, 0.9999], ["Si", 0.5017, 0.4987, 0.9999], ["Si", 0.6644, 0.8306, 0.9995], ["Si", 0.5003, 0.9981, 0.9999], ["Si", 0.6732, 0.3394, 0.001], ["Si", 0.8318, 0.6684, 0.0011], ["Si", 0.8313, 0.1648, 0.9988], ["C", 0.1685, 0.6693, 0.0137], ["C", 0.3357, 0.0018, 0.0139], ["C", 0.169, 0.1674, 0.0126], ["C", 0.3336, 0.4983, 0.013], ["C", 0.4992, 0.8317, 0.0139], ["C", 0.504, 0.3354, 0.0145], ["C", 0.6652, 0.6659, 0.0144], ["C", 0.8319, 1.0, 0.0138], ["C", 0.6681, 0.1685, 0.0133], ["C", 0.8358, 0.504, 0.0151], ["C", 0.0, 0.8343, 0.0141], ["C", 0.0006, 0.3343, 0.0119], ["Si", 0.1672, 0.6673, 0.0559], ["Si", 0.3339, 0.0003, 0.056], ["Si", 0.1674, 0.1669, 0.0556], ["Si", 0.3333, 0.4995, 0.0556], ["Si", 0.4996, 0.8326, 0.0558], ["Si", 0.5008, 0.3337, 0.0563], ["Si", 0.666, 0.6663, 0.0562], ["Si", 0.8325, 0.9998, 0.056], ["Si", 0.667, 0.1669, 0.0558], ["Si", 0.8336, 0.5007, 0.0566], ["Si", 0.9998, 0.8333, 0.0562], ["Si", 1.0, 0.3333, 0.0553], ["C", 0.1667, 0.5, 0.07], ["C", 0.3333, 0.8333, 0.07], ["C", 0.1667, 1.0, 0.07], ["C", 0.3333, 0.3333, 0.07], ["C", 0.5, 0.6667, 0.07], ["C", 0.5, 0.1667, 0.07], ["C", 0.6667, 0.5, 0.07], ["C", 0.8333, 0.8333, 0.07], ["C", 0.6667, 1.0, 0.07], ["C", 0.8333, 0.3333, 0.07], ["C", 0.0, 0.6667, 0.07], ["C", 0.0, 0.1667, 0.07], ["Si", 0.1667, 0.5, 0.1123], ["Si", 0.3333, 0.8333, 0.1123], ["Si", 0.1667, 1.0, 0.1123], ["Si", 0.3333, 0.3333, 0.1123], ["Si", 0.5, 0.6667, 0.1123], ["Si", 0.5, 0.1667, 0.1123], ["Si", 0.6667, 0.5, 0.1123], ["Si", 0.8333, 0.8333, 0.1123], ["Si", 0.6667, 1.0, 0.1123], ["Si", 0.8333, 0.3333, 0.1123], ["Si", 0.0, 0.6667, 0.1123], ["Si", 0.0, 0.1667, 0.1123], ["C", 0.1667, 0.6667, 0.1263], ["C", 0.3333, 0.0, 0.1263], ["C", 0.1667, 0.1667, 0.1263], ["C", 0.3333, 0.5, 0.1263], ["C", 0.5, 0.8333, 0.1263], ["C", 0.5, 0.3333, 0.1263], ["C", 0.6667, 0.6667, 0.1263], ["C", 0.8333, 0.0, 0.1263], ["C", 0.6667, 0.1667, 0.1263], ["C", 0.8333, 0.5, 0.1263], ["C", 0.0, 0.8333, 0.1263], ["C", 0.0, 0.3333, 0.1263], ["Si", 0.1667, 0.6667, 0.1684], ["Si", 0.3333, 0.0, 0.1684], ["Si", 0.1667, 0.1667, 0.1684], ["Si", 0.3333, 0.5, 0.1684], ["Si", 0.5, 0.8333, 0.1684], ["Si", 0.5, 0.3333, 0.1684], ["Si", 0.6667, 0.6667, 0.1684], ["Si", 0.8333, 0.0, 0.1684], ["Si", 0.6667, 0.1667, 0.1684], ["Si", 0.8333, 0.5, 0.1684], ["Si", 0.0, 0.8333, 0.1684], ["Si", 0.0, 0.3333, 0.1684], ["C", 1.0, 0.5, 0.1823], ["C", 0.1667, 0.8333, 0.1823], ["C", 0.0, 0.0, 0.1823], ["C", 0.1667, 0.3333, 0.1823], ["C", 0.3333, 0.6667, 0.1823], ["C", 0.3333, 0.1667, 0.1823], ["C", 0.5, 0.5, 0.1823], ["C", 0.6667, 0.8333, 0.1823], ["C", 0.5, 1.0, 0.1823], ["C", 0.6667, 0.3333, 0.1823], ["C", 0.8333, 0.6667, 0.1823], ["C", 0.8333, 0.1667, 0.1823], ["Si", 1.0, 0.5, 0.2245], ["Si", 0.1667, 0.8333, 0.2245], ["Si", 0.0, 0.0, 0.2245], ["Si", 0.1667, 0.3333, 0.2245], ["Si", 0.3333, 0.6667, 0.2245], ["Si", 0.3333, 0.1667, 0.2245], ["Si", 0.5, 0.5, 0.2245], ["Si", 0.6667, 0.8333, 0.2245], ["Si", 0.5, 1.0, 0.2245], ["Si", 0.6667, 0.3333, 0.2245], ["Si", 0.8333, 0.6667, 0.2245], ["Si", 0.8333, 0.1667, 0.2245], ["C", 0.1667, 0.6667, 0.2386], ["C", 0.3333, 0.0, 0.2386], ["C", 0.1667, 0.1667, 0.2386], ["C", 0.3333, 0.5, 0.2386], ["C", 0.5, 0.8333, 0.2386], ["C", 0.5, 0.3333, 0.2386], ["C", 0.6667, 0.6667, 0.2386], ["C", 0.8333, 0.0, 0.2386], ["C", 0.6667, 0.1667, 0.2386], ["C", 0.8333, 0.5, 0.2386], ["C", 0.0, 0.8333, 0.2386], ["C", 0.0, 0.3333, 0.2386], ["H", 0.1667, 0.6667, 0.2624], ["H", 0.3333, 0.0, 0.2624], ["H", 0.1667, 0.1667, 0.2624], ["H", 0.3333, 0.5, 0.2624], ["H", 0.5, 0.8333, 0.2624], ["H", 0.5, 0.3333, 0.2624], ["H", 0.6667, 0.6667, 0.2624], ["H", 0.8333, 0.0, 0.2624], ["H", 0.6667, 0.1667, 0.2624], ["H", 0.8333, 0.5, 0.2624], ["H", 0.0, 0.8333, 0.2624], ["H", 0.0, 0.3333, 0.2624], ["O", 0.3823, 0.0497, 0.8763], ["O", 0.33, 0.5023, 0.6933], ["O", 0.2359, 0.8024, 0.7457], ["Ga", 0.7913, 0.4076, 0.7651], ["Ga", 0.7875, 0.3087, 0.8359], ["Ga", 0.3675, 0.8615, 0.7782], ["O", 0.6501, 0.3156, 0.8641], ["O", 0.0752, 0.2475, 0.7651], ["Ga", 0.6444, 0.987, 0.675], ["O", 0.0126, 0.5039, 0.6457], ["O", 0.9724, 0.7358, 0.9157], ["O", 0.372, 0.3885, 0.7476], ["Ga", 0.5054, 0.1773, 0.6698], ["Ga", 0.4875, 0.1241, 0.7318], ["O", 0.0821, 0.9171, 0.8673], ["O", 0.32, 0.6538, 0.9633], ["O", 0.5114, 0.0156, 0.6485], ["Ga", 0.6015, 0.802, 0.8897], ["O", 0.2614, 0.5765, 0.7486], ["O", 0.3757, 0.1932, 0.9633], ["O", 0.7735, 0.4001, 0.8051], ["O", 0.215, 0.2188, 0.8606], ["O", 0.5166, 0.5132, 0.6478], ["O", 0.6084, 0.9727, 0.9013], ["Ga", 0.673, 0.5017, 0.6739], ["O", 0.8345, 0.4958, 0.6923], ["O", 0.9573, 0.1959, 0.9077], ["Ga", 0.3446, 0.3443, 0.7045], ["Ga", 0.788, 0.7149, 0.7664], ["Ga", 0.1279, 0.896, 0.7402], ["O", 0.6519, 0.3338, 0.6469], ["O", 0.0192, 0.0171, 0.649], ["O", 0.1455, 0.6315, 0.6928], ["Ti", 0.6221, 0.4645, 0.8762], ["O", 0.1686, 0.3283, 0.9607], ["O", 0.8261, 0.1515, 0.9617], ["Ga", 0.1612, 0.4831, 0.6708], ["Ga", 0.0585, 0.0485, 0.8456], ["Ga", 0.0685, 0.8977, 0.9407], ["O", 0.1217, 0.0862, 0.8074], ["O", 0.6916, 0.3661, 0.964], ["O", 0.841, 0.6534, 0.6482], ["Ga", 0.3394, 0.3503, 0.8334], ["Ti", 0.5666, 0.1151, 0.8806], ["Ga", 0.2783, 0.1339, 0.8897], ["O", 0.7281, 0.823, 0.7435], ["O", 0.6782, 0.5106, 0.9184], ["O", 0.6657, 0.6591, 0.6932], ["O", 0.9589, 0.3476, 0.8526], ["O", 0.8387, 0.5914, 0.7539], ["O", 0.7947, 0.9998, 0.7928], ["O", 0.3433, 0.0403, 0.6979], ["O", 0.6605, 0.8187, 0.9633], ["Ti", 0.1807, 0.0169, 0.6761], ["Ti", 0.5234, 0.3185, 0.9391], ["O", 0.6145, 0.5956, 0.7895], ["O", 0.868, 0.96, 0.8538], ["Ga", 0.9863, 0.0627, 0.7779], ["O", 0.6735, 0.1042, 0.8443], ["O", 0.8944, 0.4402, 0.9079], ["O", 0.6413, 0.8314, 0.6487], ["O", 0.3301, 0.1473, 0.647], ["Ti", 0.9024, 0.7913, 0.8823], ["Ti", 0.2369, 0.4228, 0.7671], ["O", 0.8213, 0.1465, 0.6478], ["Ga", 0.8148, 0.8368, 0.7041], ["Ti", 0.0068, 0.3694, 0.8916], ["Ga", 0.3155, 0.5518, 0.932], ["Ga", 0.728, 0.9734, 0.8328], ["O", 0.1704, 0.8481, 0.9641], ["O", 0.5801, 0.7895, 0.8472], ["O", 0.8561, 0.3119, 0.7443], ["O", 0.0026, 0.323, 0.6919], ["Ga", 0.6548, 0.0688, 0.9394], ["Ti", 0.8688, 0.5368, 0.9373], ["O", 0.5296, 0.9941, 0.754], ["O", 0.7911, 0.622, 0.8635], ["O", 0.4929, 0.7878, 0.7895], ["O", 0.766, 0.807, 0.9064], ["Ga", 0.2906, 0.0828, 0.7943], ["O", 0.5996, 0.1951, 0.9191], ["O", 0.0201, 0.8675, 0.7041], ["O", 0.4382, 0.3113, 0.9023], ["O", 0.1485, 0.3237, 0.6466], ["O", 0.5071, 0.3349, 0.6938], ["O", 0.3304, 0.6443, 0.6473], ["O", 0.9883, 0.5226, 0.964], ["O", 0.5025, 0.994, 0.964], ["Ga", 0.516, 0.4001, 0.7738], ["O", 0.4959, 0.6419, 0.914], ["O", 0.4877, 0.8072, 0.6986], ["O", 0.5023, 0.4977, 0.851], ["O", 0.9901, 0.9953, 0.9637], ["O", 0.8215, 0.0064, 0.6941], ["Ga", 0.841, 0.3302, 0.7049], ["O", 0.5111, 0.4926, 0.9625], ["Ga", 0.9982, 0.6415, 0.6706], ["Ga", 0.6446, 0.9143, 0.763], ["Ga", 0.5049, 0.6489, 0.8155], ["O", 0.3158, 0.9387, 0.8077], ["O", 0.3186, 0.4793, 0.8077], ["Ga", 0.9854, 0.1616, 0.6717], ["O", 0.1942, 0.4883, 0.9013], ["O", 0.6375, 0.1565, 0.6982], ["O", 0.824, 0.6703, 0.964], ["O", 0.585, 0.2976, 0.7542], ["O", 0.1442, 0.8341, 0.6498], ["O", 0.1724, 0.17, 0.6946], ["O", 0.1425, 0.0713, 0.9192], ["Ga", 0.3018, 0.7116, 0.7173], ["Ga", 0.4962, 0.6594, 0.6728], ["O", 0.2911, 0.074, 0.753], ["Ga", 0.6584, 0.6709, 0.9408], ["Ga", 0.0415, 0.1623, 0.9391], ["O", 0.4133, 0.2751, 0.8056], ["O", 0.9807, 0.8911, 0.7656]]}, "definitions": "The barrier for holes is the channel's valence edge less the insulator's, and that for electrons is the insulator's conduction edge less the channel's. By our own rule, the glass's valence edge passes over one filled level for every 20 anions, which in oxides usually puts it 0.2 to 0.7 eV under the highest, and with nitrogen can put it further. Its conduction edge passes over up to as many empty levels that are spread over fewer than ten atoms.", "run_times": ["r²SCAN and HSE06 on the channel's crystal (8 atoms): 8 s on 16 vCPUs (Intel Xeon).", "melt, quench and vibrations of the glass with PET-MAD, 6 runs (117 atoms): 940 to 2,335 s each on 4 vCPUs (AMD EPYC, Intel Xeon).", "r²SCAN relaxation of the glass in the DFT code, 6 runs (117 atoms): 275 to 607 s each on 16 vCPUs (Intel Xeon).", "levels of the glass in the DFT code, once with HSE06 and twice with dielectric-dependent PBE0, 6 runs (117 atoms): 354 to 518 s each on 16 vCPUs (AMD EPYC, Intel Xeon).", "melt and quench of the insulator on the channel with PET-MAD, 10 runs (284 atoms): 1,188 to 1,996 s each on 16 vCPUs (AMD EPYC).", "r²SCAN relaxation of the stack in the DFT code, 10 runs (380 atoms): 210 to 514 s each on 16 vCPUs (Intel Xeon)."]}